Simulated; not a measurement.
{"formula": "MnIn2Se2S2", "space_group": "R3m", "property": "electric field gradients and quadrupole couplings", "method": {"name": "r²SCAN+rVV10", "program": "dft", "known_error": "In our tests on 74 crystals, none a known magnet or with a U, 83 quadrupole couplings lay typically 10% from the measured ones, but small ones can be far off, and in four salts with nearly degenerate d orbitals Fe's Mössbauer splittings were mostly 1.6 to 3 times too large."}, "notes": ["The gradients are for atoms at rest. Vzz is the tensor's principal value of largest size. A coupling is the size of eQVzz/h, for the isotope's tabulated quadrupole moment Q (Stone, IAEA, INDC(NDS)-0833, 2021). A site's number counts its element's sites in the structure's order.", "Spin–orbit coupling is left out, which can move the gradients at and beside In. In our tests it moved some heavy elements' by next to nothing, and Bi's in Bi₂Se₃ by over half.", "The gradients are those of the magnetic state, whose order, uneven filling of the orbitals or slight distortion can give a site a gradient or an asymmetry that the structure's symmetry forbids. Where it makes a site's atoms differ, the largest is given. An NQR line leaves out the hyperfine field of that order, which would split it.", "The remaining notes are on the crystal's structure and ground state.", "r²SCAN+rVV10 can give a metal moments that are too large, or that the real one lacks, and can choose the wrong order."], "caution": "The crystal's structure or ground state is in some doubt; see the notes after the results.", "structure": {"cell": {"a": 4.026, "c": 36.718}, "sites": [["Mn", "3a", 0, 0, 0], ["In", "3a", 0, 0, 0.2229], ["In", "3a", 0, 0, 0.4427], ["Se", "3a", 0, 0, 0.5129], ["Se", "3a", 0, 0, 0.9268], ["S", "3a", 0, 0, 0.0844], ["S", "3a", 0, 0, 0.3452]], "relaxed_in": "r²SCAN+rVV10", "starting_structure": "a calculated one from the Alexandria database"}, "values": {"sites": {"Mn": {"Vzz_1e21_V_per_m2": 6.86, "asymmetry": 0.05, "isotope": "55Mn", "quadrupole_coupling_size_MHz": 54.7, "highest_NQR_line_MHz": 16.4}, "In1": {"Vzz_1e21_V_per_m2": 3.52, "asymmetry": 0.11, "Vzz_axis": "at 64° to its shortest bond (to Se)", "isotope": "115In", "quadrupole_coupling_size_MHz": 65.7, "highest_NQR_line_MHz": 10.9}, "In2": {"Vzz_1e21_V_per_m2": -1.33, "asymmetry": 0.13, "Vzz_axis": "towards a neighbouring Se", "isotope": "115In", "quadrupole_coupling_size_MHz": 24.7, "highest_NQR_line_MHz": 4.12}, "Se1": {"Vzz_1e21_V_per_m2": 18.3, "asymmetry": 0.0}, "Se2": {"Vzz_1e21_V_per_m2": -5.32, "asymmetry": 0.06}, "S1": {"Vzz_1e21_V_per_m2": -7.55, "asymmetry": 0.03, "isotope": "33S", "quadrupole_coupling_size_MHz": 12.7, "highest_NQR_line_MHz": 6.33}, "S2": {"Vzz_1e21_V_per_m2": -2.25, "asymmetry": 0.08, "isotope": "33S", "quadrupole_coupling_size_MHz": 3.78, "highest_NQR_line_MHz": 1.89}}}, "ground_state": {"method": "r²SCAN+rVV10", "program": "dft", "energy_above_hull_meV_per_atom": 80, "magnetic_order": "antiferromagnetic"}, "notes_on_the_results": {"notes": ["By Löwdin's projections, In1's p orbital along the axis of Vzz holds 0.53 electrons, and the two across it 0.54 each on average; In2's p orbital along the axis of Vzz holds 0.53 electrons, and the two across it 0.50 each on average. These counts move charge from anions to cations, so they compare only between sites with like neighbours, and to about 0.03 electron. In our tests an imbalance of under 0.2 electron followed the gradient poorly.", "At Mn, Se1, Se2, S1 and S2, a coarser mesh of k-points may change the gradient by up to a quarter, or by 0.04 × 10²¹ V/m² where it is small.", "The remaining notes are on the crystal's structure and ground state.", "A non-collinear magnetic order, of which none was calculated, is likely to be lower.", "In its magnetic order, a distortion strains the crystal by up to 0.4% and shifts atoms by up to 0.02 Å, which is averaged out in the structure that is given.", "The ground state's bands, in r²SCAN+rVV10, touch or overlap only slightly, and that functional can close a real gap."]}, "run_times": {"this_property": ["r²SCAN+rVV10 single point with electric field gradients, 2 runs (14 atoms, spin-polarised): 57 s (252 k-points) and 2.4 min (560 k-points) on 16 vCPUs (AMD EPYC).", "r²SCAN+rVV10 single point (14 atoms, 252 k-points, spin-polarised): 97 s on 16 vCPUs (AMD EPYC).", "Together these used 79 vCPU-minutes."]}}